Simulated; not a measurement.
{"formula": "RbKHfS3", "space_group": "C2/c", "property": "electric field gradients and quadrupole couplings", "method": {"name": "r²SCAN+rVV10", "program": "dft", "known_error": "In our tests on 74 crystals, 83 quadrupole couplings of various elements lay typically 10% from the measured ones, and within 25% four times in five, though small ones can be far off."}, "notes": ["The gradients are for atoms at rest. Vzz is the tensor's principal value of largest size. A coupling is the size of eQVzz/h, for the isotope's tabulated quadrupole moment Q (Stone, IAEA, INDC(NDS)-0833, 2021). A site's number counts its element's sites in the structure's order.", "Spin–orbit coupling is left out, which can move the gradients at and beside Hf. In our tests it moved some heavy elements' by next to nothing, and Bi's in Bi₂Se₃ by over half.", "The remaining notes are on the crystal's structure and ground state.", "The gap in r²SCAN+rVV10 is typically 20 to 30% too narrow, by our tests."], "caution": "Some of these results are doubtful; see the notes after them.", "structure": {"cell": {"a": 7.308, "b": 14.781, "c": 6.771, "beta": 104.22}, "sites": [["Rb", "4e", 0, 0.2494, 0.25], ["K", "4e", 0, 0.5903, 0.25], ["Hf", "4e", 0, 0.9521, 0.25], ["S", "4e", 0, 0.7921, 0.25], ["S", "8f", 0.2179, 0.0444, 0.5047]], "relaxed_in": "r²SCAN+rVV10", "starting_structure": "a calculated one from the Alexandria database"}, "values": {"sites": {"Rb": {"Vzz_1e21_V_per_m2": -3.19, "asymmetry": 0.26, "isotope": "87Rb", "quadrupole_coupling_size_MHz": 10.3, "highest_NQR_line_MHz": 5.2}, "K": {"Vzz_1e21_V_per_m2": 1.55, "asymmetry": 0.7, "Vzz_axis": "at 90° to its shortest bond (to S)", "isotope": "39K", "quadrupole_coupling_size_MHz": 2.27, "highest_NQR_line_MHz": 1.22}, "Hf": {"Vzz_1e21_V_per_m2": -11.5, "asymmetry": 0.82, "isotope": "177Hf", "quadrupole_coupling_size_MHz": 937, "highest_NQR_line_MHz": 186}, "S1": {"Vzz_1e21_V_per_m2": 3.02, "asymmetry": 0.11, "isotope": "33S", "quadrupole_coupling_size_MHz": 5.07, "highest_NQR_line_MHz": 2.54}, "S2": {"Vzz_1e21_V_per_m2": -0.98, "asymmetry": 0.93, "isotope": "33S", "quadrupole_coupling_size_MHz": 1.64, "highest_NQR_line_MHz": 0.929}}}, "ground_state": {"method": "r²SCAN+rVV10", "program": "dft", "energy_above_hull_meV_per_atom": 34, "magnetic_order": "none"}, "notes_on_the_results": {"notes": ["Where the asymmetry is near 1, Vzz's sign and axis say little."]}, "run_times": {"this_property": ["r²SCAN+rVV10 single point with electric field gradients (12 atoms, 120 k-points): 12 s on 16 vCPUs (Intel Xeon)."]}}